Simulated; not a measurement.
{"formula": "TlV3O6(SeO3)2", "space_group": "P6_3", "property": "lattice thermal conductivity", "of": {"temperature_K": 300}, "method": {"name": "the phonons' Boltzmann equation with three-phonon, four-phonon and isotope scattering, and wave-like tunnelling between branches, on forces from r²SCAN+rVV10", "program": "The DFT code, and phono3py 4.13, with our own scripts for the force constants, the four-phonon rates and the isotopes' scattering", "known_error": "In our test of r²SCAN near 300 K on 44 crystals that are bonded in three dimensions, it lay typically 13% above single crystals' measured values and 50% above polycrystals', and one in ten was off by a factor of 2. Our first tests had four-phonon rates from the quartic constants alone. With this record's method, on r²SCAN's or r²SCAN+rVV10's forces from the DFT code, 68 crystals' conductivities near 300 K lay a median of 12% above their measured values, and missed them by a factor of 1.3 on average. Most of those have no molecular ion."}, "notes": ["The conductivity is a mean over directions, for the perfect lattice as it is at 0 K, whether or not that survives to this temperature.", "The force constants were fitted to the forces in 48 randomly displaced supercells, with Born charges found by perturbation theory with r²SCAN.", "The strongest bonds set the cubic forces' share, which says little of a loosely held atom.", "The carriers' medians are weighted by the heat that each mode carries, and that of the free path needn't be the product of the other two. These medians follow whichever modes still carry the heat, so more scattering can raise them.", "The carriers' speed along a direction is only its part that way, and the figures that name no direction are of the mean.", "Branches are counted from the lowest at each wavevector.", "The phonons' mesh has 147 wavevectors, and a listed mode's share of the heat is that of all its equivalent wavevectors together. The modes nearest Γ also stand for the longer waves that the mesh misses, so their shares, and those of the lowest frequencies, depend on the mesh.", "Tunnelling between branches is in the conductivity, and is left out of the shares of the heat and of the medians.", "Wavevectors q are in the reciprocal axes of the conventional cell.", "The vibrations are calculated without spin–orbit coupling, which can shift them with such heavy atoms.", "The remaining notes are on the crystal's structure and ground state.", "In our tests on thirteen oxides of pentavalent V, the gap in r²SCAN was from 13% narrower than the measured one to 30% wider, and more often wider."], "caution": "Some of these results are doubtful; see the notes after them.", "structure": {"cell": {"a": 7.06, "c": 11.287}, "sites": [["Tl", "2b", "1/3", "2/3", -0.0252], ["V", "6c", 0.1233, 0.3343, 0.3203], ["Se", "2a", 0, 0, 0.0951], ["Se", "2b", "1/3", "2/3", 0.551], ["O", "6c", 0.0797, 0.5396, 0.2942], ["O", "6c", 0.1179, 0.8656, 0.1615], ["O", "6c", 0.1239, 0.8707, 0.8541], ["O", "6c", 0.1983, 0.7828, 0.4856]], "relaxed_in": "r²SCAN+rVV10", "starting_structure": "a measured one from the Crystallography Open Database"}, "values": {"conductivity_W_per_m_K": 1.1, "conductivity_by_axis_W_per_m_K": {"a": 1.4, "b": 1.4, "c": 0.55}, "isotopically_pure_conductivity_W_per_m_K": 1.1, "conductivity_in_100_nm_grains_W_per_m_K": 1.1, "conductivity_by_axis_within_one_100_nm_grain_W_per_m_K": {"a": 1.4, "b": 1.4, "c": 0.51}, "frequency_below_which_heat_is_carried_in_100_nm_grains_cm-1": {"50%": 120, "90%": 314}, "percent_of_heat_by_the_lowest_three_branches_in_100_nm_grains": 13, "lattice_thermal_diffusivity_mm2_per_s": 0.51, "isochoric_heat_capacity_MJ_per_m3_K": 2.25, "heat_carriers": {"median_free_path_nm": null, "median_speed_km_per_s": 1.5, "median_lifetime_ps": null, "percent_of_heat_capacity_that_carries_half_the_heat": null}, "heat_carriers_along_the_best_direction": {"median_speed_km_per_s": 1.3, "median_lifetime_ps": null, "percent_of_heat_capacity_that_carries_half_the_heat": null}, "heat_carriers_along_the_worst_direction": {"median_speed_km_per_s": 0.87, "median_lifetime_ps": null, "percent_of_heat_capacity_that_carries_half_the_heat": null}, "frequency_below_which_heat_is_carried_cm-1": {"50%": 115, "90%": 307}, "percent_of_heat_by_frequency_cm-1": {"0 to 50": 21, "50 to 100": 22, "100 to 150": 29, "150 to 200": 10, "200 to 250": 4, "250 to 300": 4, "300 to 350": 3, "350 to 400": 1, "400 to 450": 1, "450 to 500": 1, "over 500": 5}, "percent_of_heat_by_branch": {"1": 7, "2": 8, "3": 1, "4": 0, "5": 0, "6": 0, "7 to 108": 83}, "modes_that_carry_the_most_heat": [{"branch": 1, "at": "q = (1/7, 0, 0)", "equivalent_wavevectors": 6, "frequency_cm-1": 16, "speed_km_per_s": 1.8, "lifetime_ps": null, "percent_of_heat": null}, {"branch": 2, "at": "q = (1/7, 0, 0)", "equivalent_wavevectors": 6, "frequency_cm-1": 19, "speed_km_per_s": 2.2, "lifetime_ps": null, "percent_of_heat": null}, {"branch": 2, "at": "q = (0, 0, 1/3)", "equivalent_wavevectors": 2, "frequency_cm-1": 20, "speed_km_per_s": 1.7, "lifetime_ps": null, "percent_of_heat": null}, {"branch": 15, "at": "q = (2/7, 1/7, 1/3)", "equivalent_wavevectors": 12, "frequency_cm-1": 121, "speed_km_per_s": 3.2, "lifetime_ps": null, "percent_of_heat": null}, {"branch": 9, "at": "q = (1/7, 0, 0)", "equivalent_wavevectors": 6, "frequency_cm-1": 52, "speed_km_per_s": 3.1, "lifetime_ps": null, "percent_of_heat": null}, {"branch": 1, "at": "q = (0, 0, 1/3)", "equivalent_wavevectors": 2, "frequency_cm-1": 19, "speed_km_per_s": 1.6, "lifetime_ps": null, "percent_of_heat": null}, {"branch": 2, "at": "q = (1/7, 0, 1/3)", "equivalent_wavevectors": 12, "frequency_cm-1": 25, "speed_km_per_s": 1.1, "lifetime_ps": null, "percent_of_heat": null}, {"branch": 11, "at": "q = (1/7, 0, 1/3)", "equivalent_wavevectors": 12, "frequency_cm-1": 60, "speed_km_per_s": 3.0, "lifetime_ps": null, "percent_of_heat": null}], "heat_capacity_weighted_anharmonic_linewidth_percent_of_frequency": 2.6, "cubic_forces_at_classical_thermal_displacements_percent_of_harmonic": 14, "four_phonon_percent_of_heat_carrying_phonons_scattering": 11, "tunnelling_percent_of_conductivity": 31}, "ground_state": {"method": "r²SCAN+rVV10", "program": "dft", "energy_above_hull_meV_per_atom": 0, "magnetic_order": "none"}, "notes_on_the_results": {"notes": ["The isotopes' scattering is by Tamura's formula, with each atom's density of modes from our own sum over 9,259 wavevectors, in place of phono3py's widths.", "The four-phonon rates are our own sum of the golden rule. Beside the quartic constants, their amplitude has the cubic ones in second order, which cancel much of the quartic term where stiff bonds swing.", "Resonances, which the three-phonon rates already count, are subtracted from the four-phonon ones, and a rate that then falls below zero is set to zero.", "The conductivity along c may not be converged, since the mesh of phonons has no more wavevectors along c than the coarser one that checks it.", "In a piezoelectric crystal single modes' lifetimes are sensitive to the dynamical quadrupoles, which are left out. So the listed modes have no lifetimes or shares of the heat, and only the speed is given for the carriers.", "The conductivity would be 10% higher without four-phonon scattering, and 1% lower in the relaxation-time approximation.", "Our own correction for the longest sound waves, which phono3py's mesh samples poorly, gives 5% of the conductivity.", "The grains' walls are taken to scatter every phonon. The conductivity in grains includes 0.36 W/(m K) of tunnelling, which was calculated again with the walls' scattering added to the modes' widths. The values by axis within one grain include tunnelling.", "Tunnelling isn't calculated again for the mean values without four-phonon scattering and with one isotope of each element, but is held at 0.36 W/(m K).", "By the fitted force constants, the lowest optical mode at Γ is 30 cm⁻¹, moving the atoms mostly along c, with 71% of its kinetic energy on Tl and 12% on O; and the lowest mode of the waves that double the cell, at M, is 24 cm⁻¹, moving the atoms mostly along c, with 100% of its kinetic energy on Tl. Under 40 cm⁻¹ the fit can be off by tens of cm⁻¹, and can hide a weak instability. A mode can be low because its atoms are heavy, so these shares needn't show which atom is held most loosely.", "A separate calculation of its harmonic spectrum, by frozen waves, found no imaginary mode at its own wavevectors."]}, "run_times": {"this_property": ["Drawing of randomly displaced supercells: 2 s on 4 vCPUs (AMD EPYC).", "r²SCAN+rVV10 single point, 52 runs: from 7 s (108 atoms, 1 k-point) to 57 s (180 atoms, 4 k-points) on 16 vCPUs, summing to 20 min.", "r²SCAN DFPT permittivity and Born charges with their ground state (36 atoms, 48 k-points, further k-points of its own for the field's response): 53 s on 16 vCPUs (Intel Xeon).", "phono3py and our own script, phonon Boltzmann transport with three-phonon scattering and randomly sampled four-phonon processes, after a fit of force constants to given forces (36 atoms, 147 three-phonon q-points): 14 min on 16 vCPUs (AMD EPYC).", "Together these used 9.2 vCPU-hours."]}}